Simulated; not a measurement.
{"formula": "Mg5Zn4", "space_group": "P6_3/mcm", "property": "plasma frequency and Fermi velocity", "method": {"name": "r²SCAN", "program": "The DFT code and BoltzTraP2 26.3.1", "known_error": "In our tests on 28 metals, its plasma frequencies missed the measured ones by 13% in the median and were mostly too high, most of all in the magnets Fe and FeSn, at 1.7 and 2.6 times the measured."}, "notes": ["BoltzTraP2 interpolated the bands from 2448 irreducible k-points. The sums over the Fermi surface are at 300 K, without spin–orbit coupling. The plasma frequency is Drude's, unscreened. All electrons are taken to have one mean free path λ, which isn't calculated. Correlations that make electrons heavier are left out."], "structure": {"cell": {"a": 8.142, "c": 5.726}, "sites": [["Mg", "4d", "1/3", "2/3", 0], ["Mg", "6g", 0.2972, 0, 0.25], ["Zn", "2b", 0, 0, 0], ["Zn", "6g", 0.634, 0, 0.25]], "relaxed_in": "r²SCAN", "starting_structure": "a calculated one from the Alexandria database"}, "values": {"plasma_frequency_eV": 6.76, "rms_fermi_velocity_1e5_m_per_s": 9.95, "resistivity_times_mean_free_path_1e-16_ohm_m2": 11.4, "lowest_plasma_frequency_eV": 6.64, "highest_plasma_frequency_eV": 7.01, "resistivity_times_mean_free_path_along_best_axis_1e-16_ohm_m2": 10.7, "resistivity_times_mean_free_path_along_worst_axis_1e-16_ohm_m2": 11.7}, "ground_state": {"method": "r²SCAN", "program": "dft", "energy_above_hull_meV_per_atom": 85, "magnetic_order": "none"}, "notes_on_the_results": {"notes": ["The plasma frequency is 6.64 eV in the ab plane and 7.01 along c, with a root mean square of 6.76. On their own k-mesh, these sums have 0.32 states per eV and atom at the Fermi level.", "The resistivity times λ is 11.7 × 10⁻¹⁶ Ω m² in the ab plane and 10.7 along c, with a harmonic mean of 11.4.", "The remaining notes are on the crystal's structure and ground state.", "Another structure of this formula, one from Alexandria in space group C2/m, lies 7 meV per atom below the crystal."]}, "run_times": {"this_property": ["r²SCAN single point with band energies, 12 runs (18 atoms, 175 k-points): from 5 s (bands at 70 k-points) to 2.1 min (bands at 320 k-points) on 16 vCPUs, summing to 9.2 min.", "BoltzTraP2, band interpolation and Boltzmann transport, 6 runs (18 atoms, 10 bands): from 11 s (171 irreducible k-points) to 82 s (2,448 irreducible k-points) on 4 vCPUs (AMD EPYC), summing to 2.9 min.", "Together these used 2.6 vCPU-hours."]}}